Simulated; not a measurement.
{"material": "amorphous Ta₈₀Nb₂₀ oxide", "family": "optical oxide films and glasses", "design": {"base": "Ta", "second": "Nb", "second_percent": 20, "third": null, "third_percent": 0, "fourth": null, "fourth_percent": 0}, "nominal_atomic_percent": {"Nb": 5.71, "O": 71.43, "Ta": 22.86}, "method": "One cell of this glass, which learned potentials quenched from the melt and DFT then relaxed. One cell's values scatter about the glass's. Springs kept the hot anions from pairing. So fast a quench leaves more disorder than a real glass has, and the composition may really crystallise or unmix. VASP then calculated the cells in r²SCAN+rVV10 at one k-point, without spin. A cell counts as relaxed if no force is over 0.15 eV/Å. A learned potential proposes how the ions follow a strain or a field, and directions in which it slides are pinned. That can leave one cell's modulus a fifth too high. The moduli are Voigt's averages, an upper bound. Neighbours are counted within 1.32 times the cation's usual distance to its three nearest anions, and their means are over the cations. The mean bond length averages each kind of bond's median. The formation energy is from the elements' crystals and molecules, whose runs had their own cutoff and k-meshes, with no correction. The electrons' responses are plain r²SCAN's. The spectrum is of independent electrons on a finer mesh, with the empty bands raised by HSE06's shift. Tauc's line is fitted where α is 30,000 to 200,000 per cm, and no gap is given where it ends well below the cells' lowest transitions. The index is at 633 nm, from ε∞ in a finite field, with that spectrum's dispersion.", "check_against_measurements": {"summary": "Against measurements on dense films and bulk glasses of oxides and oxynitrides, this method's mean error, and its root-mean-square error in a change, were: density 1% low and 5% (45 cases); Young's modulus 18% low and 21% (29 cases); index 1% high and 3% (34 cases); dielectric constant κ 3% low and 37% (76 cases); Tauc gap 13% low and 23% (31 cases, and 1 with no value). Over amorphous materials of all sorts, they were 1% high and 2% for 50 bond lengths, and 1% high and 13% for 53 coordination numbers. No formation energy or thermal conductivity was compared.", "properties": {"density": {"bar": "met", "least_change_taken_as_resolved": "12%"}, "Young's modulus": {"bar": "missed, with an error in a change of 21% (23% among films), against a bar of 11% and 64% for predicting no change", "least_change_taken_as_resolved": "26%"}, "refractive index": {"bar": "missed, with an error in a change of 4.1% among films, against a bar of 3.5% and 19% for predicting no change", "least_change_taken_as_resolved": "7%"}, "dielectric constant κ": {"bar": "missed, with an error in a change of 37% (45% among films), against a bar of 15% and 90% for predicting no change", "least_change_taken_as_resolved": "57%"}, "Tauc gap": {"bar": "missed, with an error in a change of 23%, against a bar of 9% and 39% for predicting no change", "least_change_taken_as_resolved": "26%"}, "mean bond length": {"bar": "missed, with an error in a change of 2.7% among films, against a bar of 2% and 22% for predicting no change", "least_change_taken_as_resolved": "4%"}, "mean coordination number": {"bar": "missed, with an error in a change of 13% (15% among films), against a bar of 10% and 69% for predicting no change", "least_change_taken_as_resolved": "17%"}}}, "atoms_in_the_cell": {"Nb": 5, "O": 70, "Ta": 23}, "density_g_per_cm3": 6.742, "youngs_modulus_gpa": 83.858, "mean_coordination": 5.607, "mean_bond_length_angstrom": 1.951, "formation_energy_ev_per_atom": -2.984, "static_dielectric_constant": 21.206, "refractive_index": 2.106, "tauc_gap_ev": 4.472, "bulk_modulus_gpa": 61.19, "shear_modulus_gpa": 32.974, "electronic_dielectric_constant": 4.242, "hse06_gap_between_levels_at_gamma_ev": 4.447, "failures": [], "structure_from_the_learned_potential": {"cubic_cell_side_angstrom": 11.259, "positions_angstrom": {"Nb": [[7.614, 1.382, 2.199], [0.773, 10.303, 2.646], [11.083, 2.692, 10.151], [10.787, 10.246, 10.448], [10.67, 7.897, 7.941]], "O": [[10.833, 0.358, 3.618], [7.656, 8.447, 1.515], [4.82, 6.356, 4.861], [3.604, 2.464, 1.894], [3.293, 4.205, 8.63], [0.542, 4.426, 9.93], [7.44, 6.081, 4.298], [10.814, 2.267, 6.272], [4.132, 1.737, 4.329], [1.332, 1.709, 9.43], [6.497, 10.367, 0.001], [8.116, 5.775, 1.562], [5.126, 10.925, 8.601], [11.112, 5.595, 7.343], [2.385, 10.774, 4.188], [3.559, 8.707, 9.495], [1.34, 3.615, 7.455], [8.596, 1.171, 4.31], [1.451, 1.212, 2.317], [4.621, 8.667, 0.857], [7.136, 1.182, 9.21], [0.367, 10.797, 5.988], [3.034, 5.078, 3.359], [3.758, 4.083, 5.807], [7.438, 9.207, 5.16], [1.878, 4.943, 1.062], [5.504, 5.868, 8.95], [2.553, 7.757, 4.849], [2.85, 9.698, 6.965], [6.165, 8.408, 8.54], [6.339, 3.782, 5.025], [7.891, 6.641, 10.279], [6.478, 1.53, 0.744], [8.849, 11.116, 6.42], [8.111, 2.866, 6.701], [7.893, 4.921, 8.017], [11.074, 2.95, 0.741], [9.444, 4.802, 5.454], [5.732, 3.218, 7.682], [0.376, 7.014, 9.315], [9.456, 8.851, 10.757], [10.912, 10.132, 1.209], [10.688, 9.636, 8.59], [4.805, 11.014, 2.376], [5.081, 8.669, 6.236], [0.484, 8.968, 3.8], [2.506, 6.127, 9.912], [6.062, 0.829, 5.801], [3.511, 1.598, 6.972], [6.844, 6.505, 6.562], [10.563, 6.59, 0.601], [10.924, 3.185, 3.774], [9.321, 1.293, 1.621], [0.375, 8.202, 6.401], [3.958, 11.087, 10.942], [7.611, 3.171, 2.784], [1.18, 5.038, 5.017], [10.338, 0.739, 10.37], [1.896, 7.854, 0.607], [2.437, 10.235, 1.707], [9.499, 2.957, 9.21], [4.298, 2.17, 9.695], [4.347, 4.587, 0.008], [7.137, 10.925, 3.021], [5.354, 5.002, 2.255], [8.865, 7.561, 7.853], [6.795, 3.678, 10.08], [1.372, 10.108, 10.42], [5.699, 8.384, 3.334], [2.598, 6.261, 7.032]], "Ta": [[3.033, 5.899, 5.108], [7.689, 4.701, 6.075], [1.143, 6.301, 11.237], [6.168, 7.718, 5.073], [3.559, 4.304, 1.758], [3.031, 9.429, 11.232], [7.431, 11.112, 5.109], [4.493, 9.324, 7.997], [6.025, 9.441, 1.806], [5.054, 4.191, 9.621], [5.685, 0.493, 10.365], [4.924, 2.678, 5.906], [11.2, 4.193, 6.007], [10.281, 0.691, 5.502], [3.38, 0.743, 2.959], [1.61, 5.438, 8.363], [7.693, 2.856, 8.548], [1.711, 9.34, 5.505], [2.798, 2.382, 8.448], [8.81, 7.349, 0.453], [7.079, 4.976, 2.821], [7.132, 6.828, 8.52], [11.008, 2.033, 2.428]]}}, "structure_relaxed_by_dft": {"cubic_cell_side_angstrom": 11.227, "positions_angstrom": {"Nb": [[7.594, 1.393, 2.169], [0.734, 10.19, 2.579], [11.029, 2.706, 10.22], [10.752, 10.205, 10.364], [10.636, 7.882, 7.919]], "O": [[10.686, 0.184, 3.514], [7.692, 8.5, 1.488], [4.81, 6.331, 4.844], [3.487, 2.413, 1.835], [3.298, 4.22, 8.657], [0.542, 4.429, 9.943], [7.45, 6.059, 4.31], [10.735, 2.264, 6.559], [4.097, 1.723, 4.294], [1.347, 1.767, 9.507], [6.486, 10.416, 0.041], [7.987, 5.831, 1.567], [5.083, 10.956, 8.575], [11.097, 5.575, 7.355], [2.35, 10.732, 4.139], [3.556, 8.699, 9.435], [1.398, 3.608, 7.471], [8.545, 1.228, 4.224], [1.337, 1.171, 2.27], [4.633, 8.64, 0.811], [7.122, 1.186, 9.195], [0.379, 10.869, 5.87], [3.005, 5.162, 3.285], [3.77, 4.076, 5.746], [7.455, 9.176, 5.126], [1.844, 4.9, 1.042], [5.464, 5.888, 8.902], [2.55, 7.742, 4.847], [2.839, 9.703, 6.92], [6.165, 8.43, 8.511], [6.363, 3.738, 4.957], [7.849, 6.604, 10.244], [6.376, 1.619, 0.779], [8.891, 11.167, 6.323], [8.101, 2.849, 6.682], [7.875, 4.913, 7.993], [10.927, 2.974, 0.862], [9.442, 4.769, 5.44], [5.722, 3.237, 7.652], [0.393, 7.025, 9.306], [9.417, 8.785, 10.603], [10.865, 9.942, 1.138], [10.657, 9.646, 8.494], [4.779, 10.947, 2.394], [5.086, 8.679, 6.186], [0.521, 8.862, 3.76], [2.52, 6.157, 9.916], [6.061, 0.823, 5.766], [3.52, 1.608, 6.972], [6.796, 6.481, 6.545], [10.521, 6.576, 0.628], [10.88, 2.771, 4.097], [9.261, 1.118, 1.536], [0.357, 8.21, 6.372], [3.941, 11.062, 10.9], [7.895, 3.203, 2.688], [1.191, 4.916, 5.015], [10.345, 0.756, 10.371], [1.904, 7.843, 0.657], [2.432, 10.268, 1.648], [9.471, 2.981, 9.247], [4.313, 2.211, 9.706], [4.348, 4.661, 0.041], [7.119, 10.898, 2.992], [5.357, 4.731, 2.338], [8.841, 7.529, 7.797], [6.797, 3.695, 10.072], [1.361, 10.048, 10.344], [5.718, 8.327, 3.285], [2.61, 6.248, 7.012]], "Ta": [[3.009, 5.884, 5.066], [7.673, 4.693, 6.047], [1.13, 6.298, 11.224], [6.167, 7.688, 5.035], [3.531, 4.264, 1.739], [3.033, 9.379, 11.179], [7.439, 11.078, 5.058], [4.495, 9.345, 7.944], [6.028, 9.439, 1.778], [5.06, 4.219, 9.62], [5.641, 0.57, 10.353], [4.9, 2.639, 5.879], [11.165, 4.13, 6.066], [10.285, 0.855, 5.424], [3.331, 0.711, 2.91], [1.64, 5.453, 8.366], [7.681, 2.858, 8.528], [1.68, 9.341, 5.473], [2.778, 2.401, 8.451], [8.779, 7.34, 0.434], [7.093, 4.902, 2.852], [7.105, 6.827, 8.487], [10.867, 1.912, 2.474]]}}, "run_times": ["melt and quench on the learned potential PET-MAD-S 1.6 (with VASP's single points, to correct its pressure), 6 runs (98 atoms): 7,315 to 9,386 s each on 4 vCPUs (AMD EPYC).", "r²SCAN+rVV10 relaxation in VASP, 6 runs (98 atoms): 492 to 1,377 s each on 16 vCPUs (AMD EPYC, Intel Xeon).", "r²SCAN response to a field in VASP, 4 runs (98 atoms): 1,904 to 6,591 s each on 16 vCPUs (AMD EPYC, Intel Xeon).", "r²SCAN+rVV10 force constants in VASP, 4 runs (98 atoms): 598 to 1,140 s each on 16 vCPUs (AMD EPYC, Intel Xeon).", "r²SCAN+rVV10 elastic constants in VASP, 6 runs (98 atoms): 886 to 1,674 s each on 16 vCPUs (AMD EPYC, Intel Xeon).", "HSE06 levels in VASP, 4 runs (98 atoms): 301 to 953 s each on 16 vCPUs (AMD EPYC, Intel Xeon).", "r²SCAN optical spectrum in VASP, 4 runs (98 atoms): 920 to 1,630 s each on 16 vCPUs (AMD EPYC)."]}